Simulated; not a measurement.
{"formula": "ScCrCl6", "space_group": "C2", "property": "electric field gradients and quadrupole couplings", "method": {"name": "r²SCAN+U+rVV10 (U = 1 eV on Cr)", "program": "dft", "known_error": "In our tests on 74 crystals, none a known magnet or with a U, 83 quadrupole couplings lay typically 10% from the measured ones, but small ones can be far off, and in four salts with nearly degenerate d orbitals Fe's Mössbauer splittings were mostly 1.6 to 3 times too large."}, "notes": ["The gradients are for atoms at rest. Vzz is the tensor's principal value of largest size. A coupling is the size of eQVzz/h, for the isotope's tabulated quadrupole moment Q (Stone, IAEA, INDC(NDS)-0833, 2021). A site's number counts its element's sites in the structure's order.", "The gradients are those of the magnetic state, whose order, uneven filling of the orbitals or slight distortion can give a site a gradient or an asymmetry that the structure's symmetry forbids. Where it makes a site's atoms differ, the largest is given. An NQR line leaves out the hyperfine field of that order, which would split it.", "The remaining notes are on the crystal's structure and ground state.", "In our tests on five chlorides and bromides, the gap in r²SCAN with a U was up to 1.5 eV too narrow.", "r²SCAN+U+rVV10 can choose the wrong magnetic order, or give one to a crystal that really has none."], "caution": "Some of these results are doubtful; see the notes after them.", "structure": {"cell": {"a": 6.162, "b": 10.659, "c": 6.172, "beta": 109.11}, "sites": [["Sc", "2a", 0, 0, 0], ["Cr", "2a", 0, 0.3329, 0], ["Cl", "4c", 0.2224, 0.1741, 0.2378], ["Cl", "4c", 0.2357, 0.3387, 0.7668], ["Cl", "4c", 0.2416, 0.486, 0.2353]], "relaxed_in": "r²SCAN+U+rVV10 (U = 1 eV on Cr)", "starting_structure": "a calculated one from the Open Quantum Materials Database"}, "values": {"sites": {"Sc": {"Vzz_1e21_V_per_m2": 0.71, "asymmetry": 0.29, "isotope": "45Sc", "quadrupole_coupling_size_MHz": 3.8, "highest_NQR_line_MHz": 0.808}, "Cr": {"Vzz_1e21_V_per_m2": -0.28, "asymmetry": 0.52, "isotope": "53Cr", "quadrupole_coupling_size_MHz": 1.01, "highest_NQR_line_MHz": 0.526}, "Cl1": {"Vzz_1e21_V_per_m2": 9.59, "asymmetry": 0.92, "Vzz_axis": "towards a neighbouring Cr", "isotope": "35Cl", "quadrupole_coupling_size_MHz": 19.0, "highest_NQR_line_MHz": 10.7}, "Cl2": {"Vzz_1e21_V_per_m2": 9.65, "asymmetry": 0.9, "Vzz_axis": "towards a neighbouring Cr", "isotope": "35Cl", "quadrupole_coupling_size_MHz": 19.1, "highest_NQR_line_MHz": 10.7}, "Cl3": {"Vzz_1e21_V_per_m2": 9.55, "asymmetry": 0.92, "Vzz_axis": "towards a neighbouring Cr", "isotope": "35Cl", "quadrupole_coupling_size_MHz": 18.9, "highest_NQR_line_MHz": 10.7}}}, "ground_state": {"method": "r²SCAN+U+rVV10", "program": "dft", "energy_above_hull_meV_per_atom": 9, "magnetic_order": "ferromagnetic", "kind_of_order_is_decided_in_this_method": false}, "notes_on_the_results": {"notes": ["By Löwdin's projections, Cl1's p orbital along the axis of Vzz holds 1.71 electrons, and the two across it 1.86 each on average; Cl2's p orbital along the axis of Vzz holds 1.71 electrons, and the two across it 1.86 each on average; Cl3's p orbital along the axis of Vzz holds 1.71 electrons, and the two across it 1.86 each on average. These counts move charge from anions to cations, so they compare only between sites with like neighbours, and to about 0.03 electron. In our tests an imbalance of under 0.2 electron followed the gradient poorly.", "Where the asymmetry is near 1, Vzz's sign and axis say little.", "The remaining notes are on the crystal's structure and ground state.", "The magnetic order is undecided, since the lowest states are too close to rank with confidence.", "The gap depends on the order: in r²SCAN+U+rVV10 and on the same k-points, another state, with opposed spins and no net moment, has a gap that is 0.18 eV wider."]}, "run_times": {"this_property": ["r²SCAN+U+rVV10 single point with electric field gradients (8 atoms, 6×6×6 k-mesh, spin-polarised): 27 s on 16 vCPUs (Intel Xeon).", "r²SCAN+U+rVV10 single point (8 atoms, 6×6×6 k-mesh, spin-polarised): 22 s on 16 vCPUs (AMD EPYC).", "Together these used 13 vCPU-minutes."]}}